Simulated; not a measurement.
{"formula": "Cu3VTe2S2", "space_group": "Cmm2", "property": "Seebeck coefficient against doping and temperature", "of": {"carriers": "electrons"}, "method": {"name": "Boltzmann equation at a constant relaxation time, on r²SCAN's bands with spin–orbit coupling", "program": "The DFT code and BoltzTraP2 26.3.1", "known_error": "In our tests on 18 doped crystals with gaps under 1 eV in r²SCAN, it missed 76 measured coefficients by 24 μV/K in the median, and nine in ten by under 100."}, "notes": ["BoltzTraP2 interpolated the bands from 201 k-points that symmetry leaves distinct, and misses further points near the edges by about 1 meV.", "Each mass is that of one parabolic band with as many electrons and the same conductivity or Seebeck coefficient. Those are of the electrons alone, and count the undoped crystal's own among them.", "The values without an axis are for grains of all orientations side by side.", "While one sign of carrier conducts, the coefficient depends on how the relaxation time changes with energy, and not on its length. The second set of values has scattering in proportion to the density of states, which in doped crystals missed measurements by more, nearly always falling short, and sometimes had the wrong sign.", "Doping only moves the Fermi level in the static crystal's bands, which is crude at 10²¹ per cm³. Phonon drag and polarons are left out, and whether the crystal can be so doped or so heated isn't calculated.", "The remaining notes are on the crystal's structure and ground state.", "r²SCAN puts Cu's and Ag's filled d levels too high, so such a compound's gap is typically 0.6 to 1.1 eV too narrow, and can close."], "caution": "Some of these results are doubtful; see the notes after them.", "values": {"net_doping_per_cm3": [1e+18, 1e+19, 1e+20, 1e+21], "seebeck_coefficient_microvolt_per_K": {"300 K": [-628, -432, -251, -116], "600 K": [-381, -564, -375, -196], "900 K": [279, -17, -418, -245]}, "seebeck_coefficient_with_scattering_by_density_of_states_microvolt_per_K": {"300 K": [-512, -315, -132, -16], "600 K": [430, -384, -256, -91], "900 K": [356, 375, -154, -156]}, "seebeck_coefficient_by_axis_microvolt_per_K": {"a": {"300 K": [-613, -416, -235, -104], "600 K": [-372, -554, -365, -191], "900 K": [267, -27, -418, -248]}, "b": {"300 K": [-636, -440, -259, -121], "600 K": [-379, -568, -378, -196], "900 K": [317, 28, -411, -240]}, "c": {"300 K": [-656, -460, -278, -131], "600 K": [-400, -579, -388, -203], "900 K": [243, -68, -425, -248]}}, "conductivity_over_relaxation_time_1e18_per_ohm_m_s": {"300 K": [0.014, 0.14, 1.3, 9.9], "600 K": [0.012, 0.087, 0.85, 7.3], "900 K": [0.21, 0.16, 0.64, 5.8]}, "conductivity_over_relaxation_time_by_axis_1e18_per_ohm_m_s": {"a": {"300 K": [0.022, 0.21, 2.0, 13], "600 K": [0.017, 0.12, 1.1, 9.3], "900 K": [0.27, 0.21, 0.84, 7.5]}, "b": {"300 K": [0.013, 0.13, 1.2, 9.7], "600 K": [0.012, 0.084, 0.82, 7.1], "900 K": [0.22, 0.16, 0.62, 5.6]}, "c": {"300 K": [0.0083, 0.083, 0.82, 7.2], "600 K": [0.0086, 0.061, 0.6, 5.4], "900 K": [0.14, 0.11, 0.47, 4.3]}}, "undoped_seebeck_coefficient_microvolt_per_K": {"600 K": 383, "900 K": 301}, "undoped_seebeck_coefficient_with_scattering_by_density_of_states_microvolt_per_K": {"600 K": 530, "900 K": 350}, "undoped_seebeck_coefficient_by_axis_microvolt_per_K": {"a": {"600 K": 383, "900 K": 288}, "b": {"600 K": 397, "900 K": 337}, "c": {"600 K": 361, "900 K": 267}}, "undoped_conductivity_over_relaxation_time_1e18_per_ohm_m_s": {"600 K": 0.014, "900 K": 0.23}, "undoped_conductivity_over_relaxation_time_by_axis_1e18_per_ohm_m_s": {"a": {"600 K": 0.019, "900 K": 0.29}, "b": {"600 K": 0.014, "900 K": 0.24}, "c": {"600 K": 0.01, "900 K": 0.15}}, "undoped_carriers_of_each_sign_per_cm3": {"600 K": 2.8e+17, "900 K": 5.2e+18}, "fermi_level_above_the_conduction_band_bottom_eV": {"300 K": [-0.11, -0.05, 0.01, 0.1], "600 K": [-0.32, -0.2, -0.08, 0.05], "900 K": [-0.42, -0.36, -0.2, -0.01]}, "conductivity_mass_in_electron_masses": {"300 K": [2.0, 2.0, 2.1, 2.8], "600 K": [3.3, 3.3, 3.3, 3.9], "900 K": [4.4, 4.4, 4.5, 4.8]}, "seebeck_mass_in_electron_masses": {"300 K": [2.8, 2.9, 3.2, 4.3], "600 K": [4.2, 4.2, 4.3, 4.6], "900 K": [4.6, 4.6, 4.6, 4.7]}, "highest_power_factor_over_relaxation_time_1e10_W_per_m_K2_s": {"300 K": 14, "600 K": 28, "900 K": 35}, "doping_at_that_power_factor_per_cm3": {"300 K": 8e+20, "600 K": 1e+21, "900 K": 1e+21}, "seebeck_coefficient_at_that_power_factor_microvolt_per_K": {"300 K": -130, "600 K": -196, "900 K": -245}, "gap_of_these_bands_eV": 0.63}, "structure": {"cell": {"a": 7.799, "b": 8.202, "c": 5.62}, "sites": [["Cu", "2a", 0, 0, 0], ["Cu", "4c", 0.25, 0.25, 0.4624], ["V", "2a", 0, 0, 0.4808], ["Te", "4d", 0.2679, 0, 0.7401], ["S", "4e", 0, 0.2193, 0.2539]], "relaxed_in": "r²SCAN", "starting_structure": "a calculated one, made by putting other elements into a structure from the Materials Project or the Crystallography Open Database and relaxing it with the learned potential PET-OMat"}, "ground_state": {"method": "r²SCAN", "program": "dft", "energy_above_hull_meV_per_atom": 5, "magnetic_order": "none"}, "notes_on_the_results": {"notes": ["The undoped crystal's own electrons and holes change the coefficient by 10 μV/K or more up to 10¹⁸ per cm³ at 600 K and up to 10²⁰ at 900 K, and the second set's often at heavier doping and lower temperature too. Those values, of which some even have their sign reversed, hang on the gap, and on giving electrons and holes the same relaxation time. r²SCAN usually makes a gap too narrow.", "The bands have a gap of 0.63 eV, against a gap of 0.69 eV without spin–orbit coupling.", "Within 0.3 eV of their bottom, the conduction bands have minima at the zone-boundary point k = (0, 0, 0.5) (one valley), at the zone-boundary point k = (0.5, 0.5, 0) (2 valleys, 0.06 eV higher), at Γ (one valley, 0.13 eV higher), at the zone-boundary point k = (0, 1, 0) (one valley, in one spin–orbit branch, 0.17 eV higher) and further off at other points. Here k is in the reciprocal axes of the conventional cell. Valleys with a barrier of under 15 meV between them count as one. Where the coupling parts the spins, a valley that is named for a point may lie beside it.", "The undoped values hang on the gap, and the coefficient above all on the assumption that electrons and holes have the same relaxation time. At 300 K the gap is too wide for the sums to give them.", "The highest power factor is sought among the dopings of 10¹⁷ to 10²¹ per cm³ that give the coefficient the carriers' own sign, and leave the Fermi level within 0.5 eV of the gap. At 600 and 900 K it is still rising at one of those limits."]}, "run_times": {"this_property": ["r²SCAN+SOC single point with band energies, 3 runs (8 atoms, 96 k-points): from 19 s (bands at 31 k-points) to 38 s (bands at 165 k-points) on 16 vCPUs (AMD EPYC), summing to 77 s.", "BoltzTraP2, band interpolation and Boltzmann transport (8 atoms, 16 bands, 201 irreducible k-points): 6 s on 4 vCPUs (AMD EPYC).", "BoltzTraP2, band interpolation and search for valleys (8 atoms, 16 bands, 201 irreducible k-points): 4 s on 4 vCPUs (AMD EPYC).", "Together these used 21 vCPU-minutes."]}}